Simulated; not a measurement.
{"formula": "MgMnAs", "space_group": "P4/nmm", "property": "orbital make-up of the electronic states", "method": {"name": "r²SCAN, with Löwdin's projections of the states", "program": "our DFT code", "known_error": "In our tests on 61 crystals, our DFT code and VASP agreed within 0.05 eV on a centre and 1 point on a share nine times in ten, but another choice of orbitals often changes a share by 10 to 60% of itself, and typically moves a centre by 0.1 eV, or by 0.3 for an early metal's d and 0.7 for a metal's p."}, "notes": ["Our DFT code projects the states on free atoms' orbitals, made orthogonal by Löwdin's method, and our own script averages over energy, so counts and shares are approximate.", "A shell's centre is the mean energy of the middle 80% of its filled states, over all its element's atoms, and its marks are the means around their 10% and 90% points. Its count includes its share of the bonds, so a formally empty shell has one too.", "Energies are from the Fermi level, and states are counted down to −12 eV, or −17 for As 4s and As 4p. A shell may have gaps between its marks, so its centre is a mean and needn't be a level. Weight in a distant band can pull a mark far out, and the centre too.", "Densities of states are of both spins, and are converged to about 5%, except beside narrow peaks and in dips. Those at the Fermi level are averaged over about 0.1 eV, so beside a steep edge they take in its tail.", "The rest of the states lies in shells that aren't named, such as most elements' outer s, or in no orbital, as between the atoms. Most metals' empty p shells aren't projected on, so their neighbours' counts and shares take in part of that weight.", "The remaining notes are on the crystal's structure and ground state.", "r²SCAN can give a metal moments that are too large, or that the real one lacks, and can choose the wrong order.", "r²SCAN's large moments on Mn made several metals' volumes over 5% too large in our tests."], "caution": "The crystal's structure or ground state is in some doubt; see the notes after the results.", "structure": {"origin_choice": 2, "cell": {"a": 3.988, "c": 6.525}, "sites": [["Mg", "2c", 0.25, 0.25, 0.3318], ["Mn", "2a", 0.75, 0.25, 0], ["As", "2c", 0.25, 0.25, 0.7429]], "relaxed_in": "r²SCAN", "starting_structure": "a calculated one from the Alexandria database"}, "values": {"filled_shells": {"Mn 3d": {"electrons_per_atom": 5.8, "centre_eV": -3.05, "lower_mark_eV": -4.8, "upper_mark_eV": -1.1}, "As 4s": {"electrons_per_atom": 1.7, "centre_eV": -12.26, "lower_mark_eV": -12.9, "upper_mark_eV": -8.6}, "As 4p": {"electrons_per_atom": 4.6, "centre_eV": -4.27, "lower_mark_eV": -6.4, "upper_mark_eV": -1.8}}, "states_at_the_fermi_level_per_eV_per_atom": 0.44, "mean_states_per_eV_per_atom_in_ranges_from_the_fermi_level": {"−1.5 to 0 eV": 0.31, "−0.3 to 0 eV": 0.28, "0 to 0.3 eV": 0.4, "0 to 1.5 eV": 0.54}, "shares_at_the_fermi_level_percent": {"Mn 3d": 69, "As 4p": 9, "As 4s": 1, "the rest": 20}, "states_at_the_fermi_level_per_eV_per_atom_of_its_element": {"Mn 3d": 0.91, "As 4s": 0.019, "As 4p": 0.12}}, "ground_state": {"method": "r²SCAN", "program": "our DFT code", "energy_above_hull_meV_per_atom": 72, "magnetic_order": "antiferromagnetic"}, "notes_on_the_results": {"notes": ["Within 1.5 eV of the Fermi level the density of states, per eV and atom and averaged over about 0.1 eV, is highest (0.90) at +1.45 eV. Within 1.5 eV of the Fermi level it is lowest (0.17) at −0.30 eV.", "The remaining notes are on the crystal's structure and ground state.", "In its magnetic order, a distortion strains the crystal by up to 2.6% and shifts atoms by up to 0.07 Å, which is averaged out in the structure that is given."]}, "run_times": {"this_property": ["Our DFT code, r²SCAN single point with density of states (12 atoms, 270 k-points, 1,700-point k-mesh for the density of states, spin-polarised): 63 s on 16 vCPUs (AMD EPYC)."]}}